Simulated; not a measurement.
{"formula": "BaMgWF7", "space_group": "P2_1/c", "property": "Bader charges", "method": {"name": "r²SCAN+U (U = 3 eV on W), with Bader's analysis of the density", "program": "our DFT code", "known_error": "In our tests on over 100 crystals, our DFT code's and VASP's mean charges of an element differed by 0.01 e in the median, and by about 0.3 e at most, in perchlorates, where our DFT code's match a calculation with all the electrons."}, "notes": ["Sites are numbered by element in the order of the structure's list, and are given only where an element's atoms differ by 0.05 e or more.", "A Bader charge is not an oxidation state: in a salt it's usually smaller, and in an alloy it also counts how the atoms share the space.", "Our own script averages the atoms' charges, and gives any maximum of the density on a bond between two like atoms of a non-metal or metalloid to those atoms.", "The values leave out spin–orbit coupling.", "The remaining notes are on the crystal's structure and ground state.", "The gap in r²SCAN+U may be too narrow, but a U on Mo or W can also open a gap in a crystal that is really a metal.", "The magnetic orders were compared without spin–orbit coupling, which is strong on W, and can change which is lowest.", "r²SCAN+U can choose the wrong magnetic order, or give one to a crystal that really has none."], "caution": "The crystal's structure or ground state is in some doubt; see the notes after the results.", "values": {"mean_charges_e": {"Ba": 1.77, "Mg": 1.79, "W": 2.21, "F": -0.82}, "charges_of_unlike_sites_e": {"F1": -0.82, "F2": -0.86, "F3": -0.82, "F4": -0.83, "F5": -0.82, "F6": -0.79, "F7": -0.82}, "mean_basin_volumes_Å3": {"Ba": 23.9, "Mg": 4.5, "W": 13.6, "F": 13.8}}, "structure": {"cell": {"a": 5.593, "b": 10.131, "c": 9.777, "beta": 92.45}, "sites": [["Ba", "4e", 0.2361, 0.1729, 0.0042], ["Mg", "4e", 0.1844, 0.6098, 0.8084], ["W", "4e", 0.3052, 0.6107, 0.1822], ["F", "4e", 0.0099, 0.7184, 0.2467], ["F", "4e", 0.1002, 0.5397, 0.6316], ["F", "4e", 0.1308, 0.0623, 0.6226], ["F", "4e", 0.2391, 0.6989, 0.9898], ["F", "4e", 0.3683, 0.0408, 0.3762], ["F", "4e", 0.3953, 0.5408, 0.3737], ["F", "4e", 0.4711, 0.7139, 0.7455]], "relaxed_in": "r²SCAN+U (U = 3 eV on W)", "starting_structure": "a calculated one from the Alexandria database"}, "ground_state": {"method": "r²SCAN+U", "program": "our DFT code", "energy_above_hull_meV_per_atom": 42, "magnetic_order": "antiferromagnetic", "kind_of_order_is_decided_in_this_method": false}, "notes_on_the_results": {"notes": ["The remaining notes are on the crystal's structure and ground state.", "The lowest calculated mixture of competing phases rests on the fitted energy of W, with which that metal's compounds are usually off by 0.1 eV for each of its atoms, and seldom by over 0.3. Alloys and other metal-rich compounds of W are left out in r²SCAN+U, and one of them might lower the mixture.", "The magnetic order is undecided, since the lowest states are too close to rank with confidence.", "The gap depends on the order: in r²SCAN+U and on the same k-points, another state, with a net moment of 1.5 μB per formula unit, has a gap that is 0.16 eV narrower.", "The ground state's band edges weren't searched for again with spin–orbit coupling, so its gap with that may be too wide."]}, "run_times": {"this_property": ["Our DFT code, r²SCAN+U single point with Bader charges (40 atoms, 72 k-points, spin-polarised): 2.9 min on 16 vCPUs (Intel Xeon)."]}}